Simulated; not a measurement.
{"formula": "Y2HfRh5B2", "space_group": "P4/mbm", "property": "orbital make-up of the electronic states", "method": {"name": "r²SCAN, with Löwdin's projections of the states", "program": "our DFT code", "known_error": "In our tests on 61 crystals, our DFT code and VASP agreed within 0.05 eV on a centre and 1 point on a share nine times in ten, but another choice of orbitals often changes a share by 10 to 60% of itself, and typically moves a centre by 0.1 eV, or by 0.3 for an early metal's d and 0.7 for a metal's p."}, "notes": ["Our DFT code projects the states on free atoms' orbitals, made orthogonal by Löwdin's method, and our own script averages over energy, so counts and shares are approximate.", "A shell's centre is the mean energy of the middle 80% of its filled states, over all its element's atoms, and its marks are the means around their 10% and 90% points. Its count includes its share of the bonds, so a formally empty shell has one too.", "Energies are from the Fermi level, and states are counted down to −12 eV, or −17 for Y 4d, Hf 5d and B 2p. A shell may have gaps between its marks, so its centre is a mean and needn't be a level. Weight in a distant band can pull a mark far out, and the centre too.", "Densities of states are of both spins, and are converged to about 5%, except beside narrow peaks and in dips. Those at the Fermi level are averaged over about 0.1 eV, so beside a steep edge they take in its tail.", "The rest of the states lies in shells that aren't named, such as most elements' outer s, or in no orbital, as between the atoms. Most metals' empty p shells aren't projected on, so their neighbours' counts and shares take in part of that weight.", "The d shell of Y is wide enough to take in part of the neighbours' states, so its weight in the filled states and at the Fermi level can be too high.", "These states are calculated without spin–orbit coupling, which would split Hf 5d."], "structure": {"cell": {"a": 9.625, "c": 3.224}, "sites": [["Y", "4g", 0.175, 0.675, 0], ["Hf", "2a", 0, 0, 0], ["Rh", "2c", 0, 0.5, 0.5], ["Rh", "8j", 0.0706, 0.2248, 0.5], ["B", "4g", 0.3805, 0.8805, 0]], "relaxed_in": "r²SCAN", "starting_structure": "a calculated one from the Alexandria database"}, "values": {"filled_shells": {"Y 4d": {"electrons_per_atom": 2.0, "centre_eV": -3.18, "lower_mark_eV": -6.3, "upper_mark_eV": -0.9}, "Hf 5d": {"electrons_per_atom": 2.8, "centre_eV": -2.88, "lower_mark_eV": -4.9, "upper_mark_eV": -0.9}, "Rh 4d": {"electrons_per_atom": 8.2, "centre_eV": -3.21, "lower_mark_eV": -5.2, "upper_mark_eV": -1.6}, "B 2p": {"electrons_per_atom": 2.4, "centre_eV": -4.24, "lower_mark_eV": -6.0, "upper_mark_eV": -1.2}}, "states_at_the_fermi_level_per_eV_per_atom": 0.23, "mean_states_per_eV_per_atom_in_ranges_from_the_fermi_level": {"−1.5 to 0 eV": 0.36, "−0.3 to 0 eV": 0.24, "0 to 0.3 eV": 0.25, "0 to 1.5 eV": 0.6}, "shares_at_the_fermi_level_percent": {"Rh 4d": 51, "B 2p": 12, "Y 4d": 11, "Hf 5d": 11, "the rest": 15}, "states_at_the_fermi_level_per_eV_per_atom_of_its_element": {"Y 4d": 0.13, "Hf 5d": 0.24, "Rh 4d": 0.24, "B 2p": 0.13}}, "ground_state": {"method": "r²SCAN", "program": "our DFT code", "energy_above_hull_meV_per_atom": 6, "magnetic_order": "none"}, "notes_on_the_results": {"notes": ["Within 1.5 eV of the Fermi level the density of states, per eV and atom and averaged over about 0.1 eV, is highest (0.94) at +1.40 eV. Within 1.5 eV of the Fermi level it is lowest (0.23) at −0.05 eV."]}, "run_times": {"this_property": ["Our DFT code, r²SCAN single point with density of states (20 atoms, 176 k-points, 980-point k-mesh for the density of states): 35 s on 16 vCPUs (AMD EPYC)."]}}